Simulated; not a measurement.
{"formula": "C8H12NNaO10", "space_group": "P-1", "property": "spin–orbit splittings at the band edges", "method": {"name": "r²SCAN with spin–orbit coupling", "program": "dft", "known_error": "In our tests on 11 semiconductors with no atom heavier than tellurium, r²SCAN's split-off energies were typically 5% under the measured ones (in Carrier and Wei, arXiv:cond-mat/0403409), while its gaps are usually too narrow, and its spin splittings have had only one test against measurement (Sakano et al., arXiv:1205.3005)."}, "notes": ["The bands, and so the gap, were made self-consistent with spin–orbit coupling, with no atom moved.", "The crystal has an inversion, which with time reversal keeps every level twofold, so no band's spins are split.", "Coordinates of k are in the reciprocal axes of the conventional cell.", "The remaining notes are on the crystal's structure and ground state.", "The gap in r²SCAN+rVV10 is typically 20 to 30% too narrow, by our tests."], "structure": {"cell": {"a": 6.751, "b": 7.431, "c": 12.684, "alpha": 77.03, "beta": 82.96, "gamma": 74.89}, "sites": [["Na", "2i", 0.2466, 0.0151, 0.4901], ["C", "2i", 0.1373, 0.8833, 0.7859], ["C", "2i", 0.1596, 0.6997, 0.9776], ["C", "2i", 0.2015, 0.7023, 0.8666], ["C", "2i", 0.2083, 0.5312, 0.0536], ["C", "2i", 0.2877, 0.3608, 0.0195], ["C", "2i", 0.2995, 0.5336, 0.8309], ["C", "2i", 0.3321, 0.3657, 0.9092], ["C", "2i", 0.3617, 0.5305, 0.7126], ["O", "2i", -0.0002, 0.0143, 0.8285], ["O", "2i", 0.0716, 0.7806, 0.4929], ["O", "2i", 0.0865, 0.6584, 0.3032], ["O", "2i", 0.2047, 0.9056, 0.6914], ["O", "2i", 0.2426, 0.4878, 0.659], ["O", "2i", 0.2822, 0.1529, 0.2977], ["O", "2i", 0.355, 0.046, 0.9285], ["O", "2i", 0.4382, 0.2182, 0.5246], ["O", "2i", 0.4691, 0.8196, 0.2066], ["O", "2i", 0.4687, 0.4322, 0.3228], ["N", "2i", 0.4116, 0.1845, 0.8751], ["H", "2i", 0.018, 0.4155, 0.6891], ["H", "2i", 0.0355, 0.863, 0.2265], ["H", "2i", 0.0802, 0.7308, 0.4271], ["H", "2i", 0.0873, 0.8318, 1.0039], ["H", "2i", 0.133, 0.6735, 0.5481], ["H", "2i", 0.1774, 0.5314, 0.1393], ["H", "2i", 0.2246, 0.5735, 0.3029], ["H", "2i", 0.3171, 0.226, 0.0765], ["H", "2i", 0.3605, 0.0493, 0.2637], ["H", "2i", 0.375, 0.2345, 0.2952], ["H", "2i", 0.3835, 0.2951, 0.579], ["H", "2i", 0.4494, 0.3118, 0.4575]], "relaxed_in": "r²SCAN+rVV10", "starting_structure": "a measured one from the Crystallography Open Database"}, "values": {"r²SCAN_gap_without_the_coupling_eV": 2.73, "r²SCAN_gap_with_the_coupling_eV": 2.73, "valence_top_at": "near k = (0, 0.33, 0.33)", "conduction_bottom_at": "zone-boundary point k = (0.5, 0, 0.5)", "valence_spin_splitting_meV": 0, "valence_spin_splitting_coefficient_α_eV_Å": 0, "conduction_spin_splitting_meV": 0, "conduction_spin_splitting_coefficient_α_eV_Å": 0}, "ground_state": {"method": "r²SCAN+rVV10", "program": "dft", "energy_above_hull_meV_per_atom": 221, "magnetic_order": "none"}, "notes_on_the_results": {"notes": ["Without the coupling, neither edge is a threefold level that lies clear of the other bands, so no split-off energy is given.", "The remaining notes are on the crystal's structure and ground state.", "Its volume ends 5% smaller than in the measured structure from which it began. The calculation leaves out thermal and zero-point expansion."]}, "run_times": {"this_property": ["r²SCAN single point, 2 runs (64 atoms): 10 s (18 k-points) and 25 s (80 k-points) on 16 vCPUs (AMD EPYC).", "r²SCAN single point with band energies, 2 runs (64 atoms, 18 k-points): 16 s (bands at 45 k-points) and 27 s (bands at 89 k-points) on 16 vCPUs (AMD EPYC).", "r²SCAN+SOC single point with band energies (64 atoms, 18 k-points, with a search for the band edges over many further k-points): 34 s on 16 vCPUs (AMD EPYC).", "Together these used 30 vCPU-minutes."]}}